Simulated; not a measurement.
{"formula": "Mo4Al3", "space_group": "I4/mmm", "property": "relaxed structure and formation energy", "method": {"name": "r²SCAN", "program": "dft", "known_error": "On alloys and other crystals with few anions or none in our tests, it missed measured formation enthalpies by 0.05 eV per atom and volumes by 1.5% on average. Its competing phases and elements may have used any of our builds. Put on one zero, their energies agreed within 0.13 meV per atom in nine of ten, but about one magnetic run in fifty ended in another state."}, "notes": ["A learned potential took the relaxation's first steps, and DFT finished it. No distortion of lower symmetry was looked for, except any that an order of spins or orbitals brings, so the crystal may be unstable against one.", "The hull is built from a list of measured and predicted phases of these elements, in the same method. Most of those were relaxed by a learned potential and then loosely by DFT, which in a few left the potential's cell as it was.", "In our tests the cohesive energies of 22 transition metals missed by 0.4 eV per atom on average, and a compound carries its elements' errors in proportion.", "The states at the Fermi level are averaged over about 0.1 eV.", "A label such as Mo1 counts that element's sites, in the structure's order.", "The formation energy is relative to bcc Mo and fcc Al.", "Our list of phases has no other structure of this formula, so none was compared."], "caution": "Some of these results are doubtful; see the notes after them.", "values": {"formation_energy_eV_per_atom": -0.225, "energy_above_hull_meV_per_atom": 75, "cohesive_energy_eV_per_atom": 4.98, "band_gap_eV": 0.0, "states_at_fermi_level_per_eV_per_atom": 0.49, "unenhanced_sommerfeld_coefficient_mJ_per_K2_per_mol_of_atoms": 1.16, "density_g_per_cm3": 7.21, "volume_Å3_per_atom": 15.3, "magnetic_order": "ferromagnetic", "kind_of_order_is_decided_in_this_method": false, "net_moment_μB_per_formula_unit": 0.35, "dimensions_of_bonding": 3, "is_polar": false, "nearest_neighbours_Å": {"Mo–Mo": 2.66, "Al–Al": 2.73, "Mo–Al": 2.74}, "neighbours": {"Mo1": "8 Mo (4 at 2.66 and 4 at 3.23 Å) and 6 Al (4 at 2.74, 1 at 2.86 and 1 at 3.00 Å)", "Mo2": "9 Mo (4 at 2.66, 1 at 3.00 and 4 at 3.23 Å) and 5 Al (4 at 2.74 and 1 at 2.87 Å)", "Al1": "10 Mo (8 at 2.74 and 2 at 2.86 Å) and 4 Al at 3.23 Å", "Al2": "4 Al at 2.73 Å and 6 Mo (4 at 2.74, 1 at 2.87 and 1 at 3.00 Å)"}, "lowest_mixture_of_other_formulas": [{"formula": "Mo3Al", "space_group": "Pm-3n", "share_of_atoms": 0.626, "formation_energy_eV_per_atom": -0.257, "structure_is_from": "the Materials Project"}, {"formula": "Mo3Al8", "space_group": "C2/m", "share_of_atoms": 0.374, "formation_energy_eV_per_atom": -0.372, "structure_is_from": "the Materials Project"}], "energy_above_that_mixture_meV_per_atom": 75}, "structure": {"cell": {"a": 3.234, "c": 20.483}, "sites": [["Mo", "4e", 0, 0, 0.1397], ["Mo", "4e", 0, 0, 0.4267], ["Al", "2a", 0, 0, 0], ["Al", "4e", 0, 0, 0.2864]], "relaxed_in": "r²SCAN", "before_relaxation": {"source": "a calculated one from the Alexandria database", "space_group": "I4/mmm", "cell": {"a": 3.255, "c": 20.492}, "sites": [["Mo", "4e", 0, 0, 0.1399], ["Mo", "4e", 0, 0, 0.4271], ["Al", "2a", 0, 0, 0], ["Al", "4e", 0, 0, 0.2864]]}}, "notes_on_the_results": {"notes": ["Another state ties with parallel spins, which are shown by convention.", "The magnetic order is undecided, since the lowest states are too close to rank with confidence. DFT often gives a metal weak moments that the real one lacks, so this one's may not be real."]}, "run_times": {"relaxation_and_ground_state": ["The learned potential PET-MAD, first guess at the structure, which DFT may not use (7 atoms): 13 s on 4 vCPUs (AMD EPYC).", "r²SCAN single point, 13 runs: from 4 s (7 atoms, 288 k-points, light settings) to 47 s (14 atoms, 144 k-points, spin-polarised, light settings) on 4 vCPUs, summing to 4.2 min.", "r²SCAN single point, 2 runs (14 atoms, 196 k-points, spin-polarised, light settings): 31 to 41 s each on 16 vCPUs (AMD EPYC).", "r²SCAN relaxation (7 atoms, 400 k-points, spin-polarised, 8 steps): 15 s on 16 vCPUs (AMD EPYC).", "r²SCAN relaxation (7 atoms, 400 k-points, spin-polarised, 8 steps): 75 s on 4 vCPUs (Intel Xeon Platinum 8175M).", "r²SCAN single point with band energies (7 atoms, 1,024 k-points, bands at 198 k-points, spin-polarised): 37 s on 4 vCPUs (Intel Xeon Platinum 8488C).", "Together these used 48 vCPU-minutes."]}}